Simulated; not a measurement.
{"material": "amorphous SiO₂/largely crystalline HfO₂ with an oxide layer of Cs", "family": "dipole layers between amorphous silica and largely crystalline hafnia", "design": {"dopant": "Cs", "codopant": null, "share": 50}, "added_cations_1e14_per_cm2": {"Cs": 7.26}, "method": "Learned potentials made this structure. NEP89 quenched the two films, and PET-MAD relaxed them, and then, with every mass set to 25 u, melted the middle of the stack at 5000 K, held it at 3200 K for 4.5 ps, cooled it to 1400 K in 9 ps and then to 100 K, and relaxed it. r²SCAN at 500 eV (PAW, Γ point, dipole correction) then relaxed it for up to 12 steps, towards 0.12 eV/Å. Atoms tagged 0 stayed where the potentials put them, and those tagged 2 moved as one body. The undoped stacks' and crystalline oxides' values were calculated beforehand in the DFT code, with the same PAW files. A threshold shift is the vacuum step of a blank, which is the same stack with a layer of HfO₂, less this stack's.", "check_against_measurements": "This method missed its check: for six elements, differences between mean shifts were 0.32 V off, where 0.25 was allowed and predicting no change gives 0.44. That supports a large change's direction, and not its size. The other quantities are unchecked. No measured shift was compared for Cs.", "limits": "There is no silicon channel, gate metal or fixed charge, and the layer was put at the interface by hand. The potentials have no explicit long-range electrostatics. PET-MAD's energies favour large dipoles more than r²SCAN's do, so it probably exaggerates differences between layers. The slab's free faces can set its gap. The melt's height is fixed by an assumed volume for each oxide, which the added thickness mostly repeats.", "note": "This is one small glass. Its step scatters from glass to glass by 0.6 to 1.2 V, depending on the layer, so only the mean of many is a prediction. A state's shares are as the DFT code divides it among the atoms, and another division would give other shares.", "zero_of_the_shifts": "The blank only adds HfO₂ to HfO₂, which should shift nothing, yet its vacuum step lies 0.26 ± 0.05 V from that of the stack with no layer, for an unknown cause. So the zero of these shifts is unsure by about that much, and those from the blank were mostly more negative than the measured ones.", "threshold_shift_of_all_cells_V": {"mean": -2.41, "standard_error": 0.131, "cells": 118, "mean_from_the_stack_with_no_layer": -2.133}, "r2SCAN": {"vacuum_step_hafnia_less_silica_eV": 1.112, "slab_gap_eV": 2.576, "highest_filled_state_shares": {"O": 0.9, "Si": 0.0, "Hf": 0.04, "Cs": 0.06}, "lowest_empty_state_shares": {"O": 0.66, "Si": 0.26, "Hf": 0.0, "Cs": 0.08}, "threshold_shift_V": -2.402, "largest_force_left_eV_per_angstrom": 0.826, "dopants": {"Cs": {"effective_coordination_number": 3.73, "oxygen_bond_angstrom": 2.86, "share_of_its_oxygens_on_Si": 0.39, "share_of_its_oxygens_on_Hf": 0.61}}, "Si_O_Si_bridges": 48, "oxygens_on_one_Si": 1, "O_O_bonds": 0}, "structure_from_the_learned_potentials": {"cell_angstrom": [10.5, 10.5, 30.0], "elements": "O O O Si O Si Si Si Si O O O Si O O Si O O Si O Si O O Si O Si O Si O Si O O O O O Si O O Si O Si O O O O O O Si O O O O O O O Si O Si Si Si Si O Si O O O O O Si O O O O Hf O Hf Hf O O O O O O O O O Hf Hf O O O Hf O Hf O O O O Hf O Hf O O O Hf O Hf Hf O O O O Hf Hf Hf O Hf Hf O Hf O O O Hf Hf Hf O O O Hf O Hf O O O O O O O O Hf O O O Cs O O Cs Cs Cs Cs Cs Cs O O Cs", "tags": "101001111001011111000011000010001111110101010010000100011110101101010100221221221222211121211122222122112111212212211112111122121221112121111222111111111111", "positions_angstrom": [[1.391, 3.318, 11.993], [8.64, 5.703, 7.359], [2.29, 9.848, 9.013], [5.654, 4.928, 6.549], [6.681, 10.021, 8.659], [5.98, 0.927, 8.916], [0.186, 7.614, 11.369], [0.652, 4.676, 11.315], [1.369, 4.691, 9.0], [6.353, 4.644, 7.996], [8.553, 8.902, 7.241], [4.631, 0.722, 9.814], [1.719, 0.686, 8.34], [8.239, 0.503, 11.971], [7.171, 5.764, 11.47], [9.624, 10.357, 11.31], [3.931, 7.963, 10.103], [0.214, 1.016, 11.531], [2.967, 1.622, 5.771], [2.766, 3.223, 5.46], [8.082, 9.222, 8.738], [2.188, 3.916, 7.829], [7.606, 7.734, 9.29], [1.528, 1.896, 11.185], [8.873, 7.211, 5.212], [7.969, 4.474, 8.206], [9.904, 9.843, 5.2], [2.728, 4.519, 6.414], [9.611, 4.533, 12.014], [0.227, 0.651, 5.741], [0.451, 7.987, 6.581], [4.494, 1.259, 5.278], [7.443, 3.154, 12.023], [9.17, 9.904, 9.789], [8.158, 4.312, 9.755], [2.566, 8.275, 9.268], [1.597, 1.773, 9.564], [6.363, 8.198, 11.465], [8.563, 2.838, 5.818], [2.956, 1.328, 11.773], [8.208, 5.837, 5.788], [6.992, 1.741, 9.908], [2.876, 1.287, 7.365], [5.66, 1.292, 12.132], [8.455, 3.114, 7.432], [5.592, 3.574, 5.684], [1.214, 7.934, 10.159], [9.53, 8.482, 6.027], [0.432, 0.506, 7.357], [6.58, 5.996, 5.741], [1.726, 0.815, 5.079], [2.133, 5.095, 10.378], [4.114, 5.325, 6.675], [0.811, 6.047, 8.368], [7.326, 1.817, 5.403], [7.528, 7.246, 10.836], [4.268, 9.621, 12.054], [4.352, 0.588, 11.416], [4.682, 8.087, 11.592], [1.43, 6.865, 7.116], [7.136, 1.649, 11.524], [1.761, 5.754, 5.965], [8.174, 4.455, 11.353], [0.133, 4.036, 9.809], [8.563, 4.352, 5.132], [0.784, 6.278, 12.097], [5.712, 1.647, 7.516], [4.296, 6.993, 12.631], [5.797, 2.002, 5.946], [9.11, 7.27, 11.176], [2.737, 7.598, 7.746], [9.898, 2.016, 5.437], [8.249, 3.01, 23.108], [9.723, 10.01, 24.492], [4.361, 4.766, 21.308], [9.725, 3.01, 24.492], [1.886, 8.259, 23.389], [7.103, 2.971, 19.293], [0.519, 4.758, 24.86], [2.999, 6.509, 23.105], [8.657, 4.629, 17.274], [5.72, 6.511, 22.911], [8.578, 1.261, 24.921], [3.326, 4.76, 24.919], [8.247, 6.513, 23.109], [1.64, 4.748, 21.327], [5.6, 3.174, 20.68], [5.597, 10.182, 20.74], [0.518, 8.26, 24.863], [6.939, 6.39, 19.231], [5.718, 10.01, 22.912], [8.14, 8.32, 19.188], [6.848, 10.235, 19.22], [3.016, 4.846, 19.808], [0.472, 3.009, 22.904], [5.767, 1.259, 24.868], [3.001, 3.01, 23.104], [8.578, 8.262, 24.921], [4.472, 3.008, 24.495], [7.996, 8.311, 17.269], [7.136, 1.261, 23.396], [3.325, 1.26, 24.918], [6.547, 8.288, 21.119], [9.536, 8.273, 20.997], [7.137, 4.761, 23.395], [1.623, 8.217, 21.175], [5.707, 6.375, 20.815], [0.237, 9.927, 20.78], [0.47, 10.008, 22.906], [4.122, 6.736, 19.619], [0.47, 6.51, 22.906], [8.579, 4.762, 24.92], [0.191, 6.542, 20.743], [7.134, 8.261, 23.398], [1.888, 4.758, 23.389], [6.888, 1.306, 21.306], [2.675, 8.152, 19.085], [2.834, 1.018, 19.331], [6.936, 4.757, 21.258], [4.47, 10.009, 24.496], [4.481, 1.468, 20.478], [1.937, 3.042, 19.377], [4.581, 3.875, 18.979], [8.298, 1.265, 19.768], [1.887, 1.26, 23.389], [9.723, 6.51, 24.492], [9.719, 4.702, 20.727], [5.767, 4.759, 24.865], [3.128, 1.235, 17.459], [4.47, 6.508, 24.495], [5.722, 3.009, 22.911], [8.346, 4.751, 19.136], [9.634, 1.224, 21.229], [4.012, 9.606, 19.684], [3.325, 8.26, 24.917], [9.431, 6.671, 19.119], [0.518, 1.261, 24.86], [1.649, 1.172, 21.202], [1.594, 6.319, 19.219], [9.352, 10.09, 19.211], [0.384, 2.956, 20.758], [2.998, 10.01, 23.105], [8.247, 10.011, 23.108], [5.766, 8.26, 24.87], [4.737, 4.322, 10.513], [10.359, 9.098, 12.102], [1.498, 9.927, 19.127], [10.371, 6.775, 16.605], [2.742, 5.562, 14.183], [7.555, 9.15, 14.723], [2.52, 9.976, 15.422], [0.419, 2.76, 16.758], [5.524, 6.513, 16.912], [9.638, 2.687, 19.137], [2.842, 7.942, 17.185], [5.7, 2.268, 16.938]]}, "structure_after_r2SCAN": {"cell_angstrom": [10.5, 10.5, 30.0], "elements": "O O O Si O Si Si Si Si O O O Si O O Si O O Si O Si O O Si O Si O Si O Si O O O O O Si O O Si O Si O O O O O O Si O O O O O O O Si O Si Si Si Si O Si O O O O O Si O O O O Hf O Hf Hf O O O O O O O O O Hf Hf O O O Hf O Hf O O O O Hf O Hf O O O Hf O Hf Hf O O O O Hf Hf Hf O Hf Hf O Hf O O O Hf Hf Hf O O O Hf O Hf O O O O O O O O Hf O O O Cs O O Cs Cs Cs Cs Cs Cs O O Cs", "tags": "101001111001011111000011000010001111110101010010000100011110101101010100221221221222211121211122222122112111212212211112111122121221112121111222111111111111", "positions_angstrom": [[1.39, 3.3, 11.972], [8.64, 5.703, 7.359], [2.274, 9.837, 8.982], [5.654, 4.928, 6.549], [6.681, 10.021, 8.659], [5.964, 0.922, 8.925], [0.177, 7.606, 11.326], [0.677, 4.678, 11.322], [1.401, 4.703, 9.006], [6.353, 4.644, 7.996], [8.553, 8.902, 7.241], [4.618, 0.696, 9.809], [1.719, 0.686, 8.34], [8.206, 0.496, 11.907], [7.191, 5.74, 11.449], [9.594, 10.34, 11.306], [3.93, 7.973, 10.098], [0.181, 1.013, 11.509], [2.967, 1.622, 5.771], [2.766, 3.223, 5.46], [8.082, 9.222, 8.738], [2.188, 3.916, 7.829], [7.602, 7.732, 9.261], [1.508, 1.872, 11.182], [8.873, 7.211, 5.212], [7.969, 4.474, 8.206], [9.904, 9.843, 5.2], [2.728, 4.519, 6.414], [9.631, 4.496, 12.019], [0.227, 0.651, 5.741], [0.451, 7.987, 6.581], [4.494, 1.259, 5.278], [7.459, 3.146, 12.012], [9.182, 9.896, 9.763], [8.21, 4.302, 9.739], [2.579, 8.272, 9.27], [1.572, 1.761, 9.556], [6.338, 8.159, 11.407], [8.563, 2.838, 5.818], [2.938, 1.319, 11.754], [8.208, 5.837, 5.788], [6.95, 1.77, 9.9], [2.876, 1.287, 7.365], [5.629, 1.332, 12.132], [8.455, 3.114, 7.432], [5.592, 3.574, 5.684], [1.222, 7.915, 10.128], [9.53, 8.482, 6.027], [0.432, 0.506, 7.357], [6.58, 5.996, 5.741], [1.726, 0.815, 5.079], [2.186, 5.071, 10.369], [4.114, 5.325, 6.675], [0.811, 6.047, 8.368], [7.326, 1.817, 5.403], [7.524, 7.231, 10.809], [4.276, 9.618, 12.036], [4.341, 0.579, 11.417], [4.669, 8.083, 11.59], [1.43, 6.865, 7.116], [7.115, 1.644, 11.515], [1.761, 5.754, 5.965], [8.2, 4.441, 11.335], [0.155, 4.071, 9.81], [8.563, 4.352, 5.132], [0.772, 6.259, 12.041], [5.712, 1.647, 7.516], [4.262, 7.027, 12.655], [5.797, 2.002, 5.946], [9.123, 7.225, 11.09], [2.737, 7.598, 7.746], [9.898, 2.016, 5.437], [8.08, 2.881, 21.933], [9.554, 9.88, 23.317], [4.198, 4.63, 20.149], [9.556, 2.88, 23.317], [1.717, 8.13, 22.214], [6.867, 2.804, 18.078], [0.35, 4.628, 23.685], [2.83, 6.38, 21.93], [8.136, 4.52, 16.144], [5.551, 6.382, 21.736], [8.409, 1.131, 23.746], [3.158, 4.63, 23.744], [8.078, 6.383, 21.934], [1.452, 4.654, 20.141], [5.429, 3.033, 19.528], [5.437, 10.072, 19.578], [0.349, 8.131, 23.688], [6.766, 6.258, 18.12], [5.55, 9.88, 21.736], [7.979, 8.13, 18.176], [6.638, 10.154, 18.014], [2.847, 4.754, 18.661], [0.303, 2.879, 21.729], [5.598, 1.13, 23.693], [2.832, 2.88, 21.929], [8.409, 8.132, 23.746], [4.304, 2.879, 23.32], [7.709, 8.125, 16.265], [6.967, 1.131, 22.221], [3.157, 1.131, 23.743], [6.408, 8.17, 19.931], [9.393, 8.124, 19.829], [6.969, 4.631, 22.22], [1.469, 8.083, 19.931], [5.51, 6.242, 19.664], [0.073, 9.826, 19.6], [0.301, 9.879, 21.73], [3.947, 6.637, 18.466], [0.301, 6.381, 21.731], [8.41, 4.633, 23.745], [0.052, 6.381, 19.546], [6.965, 8.132, 22.223], [1.719, 4.628, 22.214], [6.73, 1.18, 20.12], [2.52, 8.058, 17.95], [2.702, 0.942, 18.191], [6.777, 4.607, 20.04], [4.301, 9.88, 23.32], [4.3, 1.345, 19.387], [1.759, 2.937, 18.215], [4.393, 3.795, 17.81], [8.117, 1.145, 18.573], [1.718, 1.13, 22.213], [9.554, 6.381, 23.317], [9.538, 4.564, 19.586], [5.598, 4.629, 23.69], [3.034, 1.143, 16.309], [4.302, 6.379, 23.32], [5.553, 2.879, 21.735], [8.108, 4.594, 18.072], [9.47, 1.112, 20.018], [3.858, 9.513, 18.51], [3.156, 8.13, 23.742], [9.268, 6.485, 17.937], [0.349, 1.131, 23.685], [1.48, 1.044, 20.01], [1.446, 6.171, 17.971], [9.172, 9.944, 18.046], [0.206, 2.83, 19.589], [2.829, 9.88, 21.93], [8.078, 9.881, 21.933], [5.597, 8.13, 23.695], [4.57, 4.323, 11.45], [10.362, 9.08, 12.041], [1.342, 9.862, 17.945], [9.55, 6.679, 15.154], [2.491, 5.906, 14.575], [5.069, 9.64, 15.573], [0.868, 9.986, 15.223], [0.252, 3.096, 15.685], [5.78, 6.262, 15.659], [9.444, 2.608, 17.944], [2.661, 8.008, 16.03], [5.446, 2.762, 15.568]]}, "run_times": ["melt and quench of 2 cells with the learned potential PET-MAD, 64 runs (156 atoms): 2,062 to 5,764 s each on 4 vCPUs (AMD EPYC, Intel Xeon).", "r²SCAN relaxation, 125 runs (156 atoms): 145 to 1,074 s each on 16 vCPUs (AMD EPYC, Intel Xeon).", "HSE06 single point, 4 runs (156 atoms): 440 to 993 s each on 16 vCPUs (AMD EPYC, Intel Xeon)."]}